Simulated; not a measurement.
{"formula": "Pa2ZnAl3", "space_group": "P6_3/mmc", "property": "relaxed structure and formation energy", "method": {"name": "r²SCAN", "program": "dft", "known_error": "On compounds of Pa to Cm in our tests, with or without rVV10, it missed over 50 measured formation enthalpies by 0.07 to 0.08 eV per atom and 147 volumes by 2.2% on average. Its competing phases and elements may have used any of our builds. Put on one zero, their energies agreed within 0.13 meV per atom in nine of ten, but about one magnetic run in fifty ended in another state."}, "notes": ["A learned potential took the relaxation's first steps, and DFT finished it. No distortion of lower symmetry was looked for, except any that an order of spins or orbitals brings, so the crystal may be unstable against one.", "The values with spin–orbit coupling rest on a further run, with no atom moved and the spins started along c. All the others leave it out. With Pa to Cm we haven't tested the coupling's effect on the formation energy against measurement, and it can differ much between functionals and between programs.", "The hull is built from a list of measured and predicted phases of these elements, in the same method. Most of those were relaxed by a learned potential and then loosely by DFT, which in a few left the potential's cell as it was.", "In our tests the cohesive energies of Th to Cm missed by up to 1 eV per atom.", "The states at the Fermi level are averaged over about 0.1 eV.", "Our list of phases has no other structure of this formula, so none was compared.", "Few compounds of Pa have been made, so a missing competing phase is likelier than usual.", "A partly filled 5f shell has several states in r²SCAN, and a calculation can end in one that is up to 0.1 eV per atom above the lowest, with another gap and another ranking of the magnetic orders. In our tests, r²SCAN's volumes for metals with moments on uranium, plutonium or americium ran from 6% too small to 15% too large.", "Protactinium has no stable isotope, so this crystal is radioactive.", "DFT can miss strong correlation in the 5f bands of protactinium, so the real states at the Fermi level may be quite different."], "caution": "Some of these results are doubtful; see the notes after them.", "values": {"formation_energy_eV_per_atom": -0.303, "energy_above_hull_meV_per_atom": 0, "cohesive_energy_eV_per_atom": 4.47, "band_gap_eV": 0.0, "states_at_fermi_level_per_eV_per_atom": 0.82, "unenhanced_sommerfeld_coefficient_mJ_per_K2_per_mol_of_atoms": 1.94, "density_g_per_cm3": 8.72, "volume_Å3_per_atom": 19.31, "magnetic_order": "ferromagnetic", "kind_of_order_is_decided_in_this_method": false, "net_moment_μB_per_formula_unit": 1.2, "formation_energy_with_spin_orbit_eV_per_atom": -0.304, "band_gap_with_spin_orbit_eV": 0.0, "states_at_fermi_level_with_spin_orbit_per_eV_per_atom": 0.94, "dimensions_of_bonding": 3, "is_polar": false, "nearest_neighbours_Å": {"Zn–Al": 2.71, "Pa–Pa": 2.74}, "neighbours": {"Pa": "4 Pa (1 at 2.74 and 3 at 3.58 Å), 9 Al (6 at 3.12 and 3 at 3.29 Å) and 3 Zn at 3.32 Å", "Zn": "6 Al at 2.71 Å and 6 Pa at 3.32 Å [icosahedron]", "Al": "2 Zn at 2.71 Å, 4 Al (2 at 2.71 and 2 at 2.89 Å) and 6 Pa (4 at 3.12 and 2 at 3.29 Å) [distorted icosahedron]"}, "lowest_mixture_of_other_formulas": [{"formula": "PaAl2", "space_group": "P6_3/mmc", "share_of_atoms": 0.5, "formation_energy_eV_per_atom": -0.341, "structure_is_by_analogy": true}, {"formula": "PaZnAl", "space_group": "C2/m", "share_of_atoms": 0.5, "formation_energy_eV_per_atom": -0.247, "structure_is_by_analogy": true}], "energy_above_that_mixture_meV_per_atom": -9}, "structure": {"cell": {"a": 5.605, "c": 8.518}, "sites": [["Pa", "4f", "1/3", "2/3", 0.0893], ["Zn", "2a", 0, 0, 0], ["Al", "6h", 0.828, 0.656, 0.25]], "relaxed_in": "r²SCAN", "before_relaxation": {"source": "a calculated one from the Open Quantum Materials Database", "space_group": "P6_3/mmc", "cell": {"a": 5.595, "c": 8.585}, "sites": [["Pa", "4f", "1/3", "2/3", 0.0874], ["Zn", "2a", 0, 0, 0], ["Al", "6h", 0.8278, 0.6556, 0.25]]}}, "notes_on_the_results": {"notes": ["The formation energy is relative to tetragonal Pa, hcp Zn and fcc Al.", "The relaxed crystal is itself among the listed phases, one from OQMD.", "The moments on protactinium are the spins alone, without the orbital moment, which opposes the spin and is usually as large or larger. The real moments on protactinium, and their order, may be quite different, and in many such metals they vanish.", "The magnetic order is undecided, since the lowest states are too close to rank with confidence. DFT often gives a metal weak moments that the real one lacks, so this one's may not be real."]}, "run_times": {"relaxation_and_ground_state": ["The learned potential PET-MAD, first guess at the structure, which DFT may not use (12 atoms): 14 s on 4 vCPUs (Intel Xeon).", "r²SCAN single point, 10 runs: from 7 s (12 atoms, 48 k-points, spin-polarised) to 1.7 min (24 atoms, 96 k-points, spin-polarised, light settings) on 4 vCPUs (Intel Xeon), summing to 6.6 min.", "r²SCAN single point, 2 runs (24 atoms, 96 k-points, spin-polarised, light settings): 20 to 21 s each on 16 vCPUs (AMD EPYC).", "r²SCAN single point (24 atoms, 300 k-points, spin-polarised): 5 s on one H100 GPU.", "r²SCAN relaxation, 2 runs (spin-polarised): 9 s (12 atoms, 245 k-points, 6 steps) and 85 s (24 atoms, 300 k-points, 5 steps) on 16 vCPUs (AMD EPYC).", "r²SCAN single point, 2 runs (12 atoms, 196 k-points, spin-polarised, light settings): 1.9 min each on 4 vCPUs.", "r²SCAN single point with band energies (12 atoms, 600 k-points, bands at 95 k-points, spin-polarised): 40 s on 4 vCPUs (Intel Xeon 6975P-C).", "r²SCAN single point with density of states (12 atoms, 100 k-points, 800-point k-mesh for the density of states, spin-polarised): 32 s on 4 vCPUs (AMD EPYC).", "r²SCAN+SOC single point with density of states (12 atoms, 100 k-points, 800-point k-mesh for the density of states): 5 s on one H100 GPU.", "Together these used 83 vCPU-minutes and 9 s of an H100."]}}